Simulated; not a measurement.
{"formula": "CsInF4·2H2O", "space_group": "C2/c", "property": "refractive index and optical absorption", "method": {"name": "r²SCAN by independent particles, moved to HSE06's gap, without excitons, local fields, phonons or spin–orbit coupling", "program": "dft", "known_error": "In our tests on 54 crystals with direct gaps over 1.2 eV, it missed the refractive index measured below the gap by 3% on average, while Abbe numbers were about a quarter too high, and absorption near the edge was often only half the measured."}, "notes": ["The onsets share the error of HSE06's gap. In our tests on 19 crystals other than halides to which it gave over 6 eV, HSE06 missed the measured gap, mostly an edge of absorption, by 0.65 eV on average, and was usually too narrow.", "The remaining notes are on the crystal's structure and ground state.", "The gap in r²SCAN is typically 20 to 30% too narrow, by our tests."], "values": {"refractive_index_at_long_wavelengths": 1.46, "electronic_permittivity": 2.12, "refractive_index_at_589_nm": 1.47, "refractive_index_at_589_nm_by_polarisation": {"along b": 1.46, "nearly perpendicular to the ab plane": 1.46, "at 8° from a": 1.48}, "birefringence_at_long_wavelengths": 0.019, "birefringence_at_589_nm": 0.019, "abbe_number": 83, "onset_of_direct_absorption_at_1_per_μm_eV": 7.8, "onset_above_band_gap_eV": 0.58, "onset_of_direct_absorption_at_10_per_μm_eV": 8.24, "direct_absorption_at_589_nm_per_μm": 0, "efficiency_of_an_ideal_solar_cell_0.5_μm_thick_by_direct_absorption_percent": 0.0}, "structure": {"cell": {"a": 12.264, "b": 6.842, "c": 9.277, "beta": 124.09}, "sites": [["Cs", "4e", 0, 0.2223, 0.25], ["In", "4c", 0.25, 0.25, 0], ["O", "8f", 0.1303, 0.3585, 0.7343], ["H", "8f", 0.0512, 0.2796, 0.6506], ["H", "8f", 0.1743, 0.4021, 0.6762], ["F", "8f", 0.0781, 0.1653, 0.9751], ["F", "8f", 0.2344, 0.4726, 0.5785]], "relaxed_in": "r²SCAN", "starting_structure": "a calculated one from the Open Quantum Materials Database"}, "ground_state": {"method": "r²SCAN", "program": "dft", "energy_above_hull_meV_per_atom": 0, "magnetic_order": "none"}, "notes_on_the_results": {"notes": ["Every transition is moved up by 1.31 eV, which makes the least direct gap 7.26 eV, as in HSE06. The band gap in HSE06 is 7.22 eV, and without phonons nothing is absorbed between the two.", "The transition across r²SCAN's least direct gap, at Γ, is forbidden or nearly so: its Kane energy 2|p|²/m is under 0.01 eV. The first transition at that point whose mean Kane energy is 1 eV or more lies 0.64 eV higher.", "Direct absorption that is under 1 per μm, but can still matter in a thick piece, begins at the least direct gap of 7.26 eV.", "The polarisations' onsets lie close together: their spread, from where one reaches 1 per μm to where all do, is 0.07 eV.", "Up to 14 eV, the mean ε₂, smoothed by 0.1 eV, has peaks of 1.3 at 9.3 eV and 1.6 at 11.8 eV."]}, "run_times": {"this_property": ["HSE06 single point with band energies (24 atoms, 18 k-points, bands at 4 k-points): 18 s on 16 vCPUs (Intel Xeon).", "r²SCAN single point with independent-particle optics (24 atoms, 48 k-points, 141 bands, k·p interpolation between the k-points): 89 s on 4 vCPUs (Intel Xeon).", "r²SCAN single point with independent-particle optics (24 atoms, 48 k-points, 1 k-point for the optics, 49 empty bands): 37 s on 4 vCPUs (Intel Xeon).", "Together these used 13 vCPU-minutes."]}}